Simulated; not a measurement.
{"formula": "Ba3CaNb2O9", "space_group": "P-3m1", "property": "Seebeck coefficient against doping and temperature", "of": {"carriers": "electrons"}, "method": {"name": "Boltzmann equation at a constant relaxation time, on HSE06's bands with spin–orbit coupling, as our own script fitted them to its levels and r²SCAN's", "program": "The DFT code and BoltzTraP2 26.3.1", "known_error": "In our only tests with gaps over 1 eV in r²SCAN, on three oxides and TiCoSb, whose gaps reach 2.2 eV, it fell short of all 14 measured coefficients, typically by a third."}, "notes": ["BoltzTraP2 interpolated the bands from 167 k-points that symmetry leaves distinct, and misses further points near the edges by about 1 meV.", "Each mass is that of one parabolic band with as many electrons and the same conductivity or Seebeck coefficient.", "The values without an axis are for grains of all orientations side by side.", "While one sign of carrier conducts, the coefficient depends on how the relaxation time changes with energy, and not on its length. The second set of values has scattering in proportion to the density of states, which in doped crystals missed measurements by more, nearly always falling short, and sometimes had the wrong sign.", "Doping only moves the Fermi level in the static crystal's bands, which is crude at 10²¹ per cm³. Phonon drag and polarons are left out, and whether the crystal can be so doped or so heated isn't calculated.", "The remaining notes are on the crystal's structure and ground state.", "In a wide-gap oxide of Ti, V, Nb, Ta, Mo or W, the gap in r²SCAN is typically 0 to 15% below the measured edge of absorption, by our tests."], "caution": "Some of these results are doubtful; see the notes after them.", "structure": {"cell": {"a": 5.913, "c": 7.303}, "sites": [["Ba", "1a", 0, 0, 0], ["Ba", "2d", "1/3", "2/3", 0.3271], ["Ca", "1b", 0, 0, 0.5], ["Nb", "2d", "1/3", "2/3", 0.8295], ["O", "3e", 0.5, 0, 0], ["O", "6i", 0.177, 0.823, 0.6867]], "relaxed_in": "r²SCAN", "starting_structure": "a calculated one from the Materials Project"}, "values": {"net_doping_per_cm3": [1e+18, 1e+19, 1e+20, 1e+21], "seebeck_coefficient_microvolt_per_K": {"300 K": [-527, -337, -197, -95], "600 K": [-703, -506, -317, -148], "900 K": [-763, -565, -368, -180]}, "seebeck_coefficient_with_scattering_by_density_of_states_microvolt_per_K": {"300 K": [-405, -214, -66, -61], "600 K": [-555, -359, -184, -98], "900 K": [-653, -456, -268, -131]}, "seebeck_coefficient_by_axis_microvolt_per_K": {"a": {"300 K": [-522, -332, -193, -95], "600 K": [-700, -504, -316, -150], "900 K": [-764, -566, -370, -183]}, "c": {"300 K": [-540, -351, -209, -96], "600 K": [-708, -511, -320, -144], "900 K": [-759, -560, -363, -170]}}, "conductivity_over_relaxation_time_1e18_per_ohm_m_s": {"300 K": [0.03, 0.3, 2.8, 28], "600 K": [0.028, 0.28, 2.8, 28], "900 K": [0.027, 0.27, 2.7, 26]}, "conductivity_over_relaxation_time_by_axis_1e18_per_ohm_m_s": {"a": {"300 K": [0.034, 0.33, 3.0, 30], "600 K": [0.03, 0.3, 3.0, 29], "900 K": [0.029, 0.29, 2.9, 28]}, "c": {"300 K": [0.024, 0.24, 2.3, 26], "600 K": [0.024, 0.24, 2.4, 24], "900 K": [0.023, 0.23, 2.3, 23]}}, "fermi_level_above_the_conduction_band_bottom_eV": {"300 K": [-0.08, -0.02, 0.06, 0.18], "600 K": [-0.25, -0.13, 0.0, 0.16], "900 K": [-0.44, -0.27, -0.08, 0.13]}, "conductivity_mass_in_electron_masses": {"300 K": [0.93, 0.94, 1.0, 1.0], "600 K": [1.0, 1.0, 1.0, 1.0], "900 K": [1.0, 1.0, 1.0, 1.1]}, "seebeck_mass_in_electron_masses": {"300 K": [1.3, 1.4, 2.0, 3.4], "600 K": [2.5, 2.5, 2.7, 3.0], "900 K": [2.7, 2.7, 2.7, 2.7]}, "highest_power_factor_over_relaxation_time_1e10_W_per_m_K2_s": {"300 K": 26, "600 K": 60, "900 K": 84}, "doping_at_that_power_factor_per_cm3": {"300 K": 9e+20, "600 K": 1e+21, "900 K": 1e+21}, "seebeck_coefficient_at_that_power_factor_microvolt_per_K": {"300 K": -104, "600 K": -148, "900 K": -180}, "gap_of_these_bands_eV": 4.28}, "ground_state": {"method": "r²SCAN", "program": "dft", "energy_above_hull_meV_per_atom": 0, "magnetic_order": "none"}, "notes_on_the_results": {"notes": ["The bands are r²SCAN's, corrected by a fit to HSE06's own levels at 36 k-points. Near the edges the fit misses a point that is left out of it by about 2 meV, on average.", "The bands have a gap of 4.28 eV, against a gap of 3.31 eV in r²SCAN with spin–orbit coupling.", "Within 0.3 eV of their bottom, the conduction bands have minima at Γ (one valley), at Γ (one valley, 0.12 eV higher) and at Γ (one valley, 0.17 eV higher).", "The highest power factor is sought among the dopings of 10¹⁷ to 10²¹ per cm³ that give the coefficient the carriers' own sign, and leave the Fermi level within 0.5 eV of the gap. At 600 and 900 K it is still rising at one of those limits."]}, "run_times": {"this_property": ["r²SCAN+SOC single point with band energies, 4 runs (15 atoms, 4×4×4 k-mesh): from 10 s (bands at 6 k-points) to 39 s (bands at 88 k-points) on 16 vCPUs (AMD EPYC), summing to 92 s.", "Gaussian-process model of a hybrid's correction to the bands, 3 runs: 1 to 3 s each on 4 vCPUs (AMD EPYC), summing to 6 s.", "HSE06+SOC single point with band energies, 2 runs (15 atoms, 18 k-points, light settings): 1.7 min (bands at 12 k-points) and 2.5 min (bands at 18 k-points) on 16 vCPUs (AMD EPYC).", "BoltzTraP2, band interpolation and Boltzmann transport (15 atoms, 15 bands, 167 irreducible k-points): 5 s on 4 vCPUs (AMD EPYC).", "BoltzTraP2, band interpolation and search for valleys (15 atoms, 15 bands, 167 irreducible k-points): 3 s on 4 vCPUs (AMD EPYC).", "Together these used 91 vCPU-minutes."]}}